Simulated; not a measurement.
{"formula": "Hf2V4Ga3N3", "space_group": "C2/c", "property": "plasma frequency and Fermi velocity", "method": {"name": "r²SCAN", "program": "The DFT code and BoltzTraP2 26.3.1", "known_error": "In our tests on 28 metals, its plasma frequencies missed the measured ones by 13% in the median and were mostly too high, most of all in the magnets Fe and FeSn, at 1.7 and 2.6 times the measured."}, "notes": ["BoltzTraP2 interpolated the bands from 4221 irreducible k-points. The sums over the Fermi surface are at 300 K, without spin–orbit coupling. The plasma frequency is Drude's, unscreened. All electrons are taken to have one mean free path λ, which isn't calculated. Correlations that make electrons heavier are left out.", "These are the figures of the magnetic order that is given, and can change much with that order."], "caution": "The crystal's structure or ground state is in some doubt; see the notes after the results.", "structure": {"cell": {"a": 9.081, "b": 5.259, "c": 13.169, "beta": 103.22}, "sites": [["Hf", "8f", 0.0465, 0.0825, 0.8915], ["V", "8f", 0.11, 0.4196, 0.0774], ["V", "8f", 0.2225, 0.4166, 0.4226], ["Ga", "4e", 0, 0.4706, 0.25], ["Ga", "8f", 0.2233, 0.1406, 0.2501], ["N", "4c", 0.25, 0.25, 0], ["N", "8f", 0.0799, 0.2399, 0.4998]], "relaxed_in": "r²SCAN", "starting_structure": "a calculated one from the Open Quantum Materials Database"}, "values": {"plasma_frequency_eV": 1.7, "rms_fermi_velocity_1e5_m_per_s": 1.84, "resistivity_times_mean_free_path_1e-16_ohm_m2": 35.9, "lowest_plasma_frequency_eV": 1.02, "highest_plasma_frequency_eV": 2.03, "resistivity_times_mean_free_path_along_best_axis_1e-16_ohm_m2": 25.9, "resistivity_times_mean_free_path_along_worst_axis_1e-16_ohm_m2": 84.4}, "ground_state": {"method": "r²SCAN", "program": "dft", "energy_above_hull_meV_per_atom": 0, "magnetic_order": "antiferromagnetic"}, "notes_on_the_results": {"notes": ["The plasma frequency is 2.03 eV along b, 1.86 at 4° from a and 1.02 at 4° from the normal to the ab plane, with a root mean square of 1.70. On their own k-mesh, these sums have 0.41 states per eV and atom at the Fermi level.", "The resistivity times λ is 25.9 × 10⁻¹⁶ Ω m² along b, 30.3 at 5° from a and 84.4 at 5° from the normal to the ab plane, with a harmonic mean of 35.9.", "The remaining notes are on the crystal's structure and ground state.", "Only some starts reach its moments, and DFT often gives such a metal moments that the real one lacks, so this one's may not be real."]}, "run_times": {"this_property": ["r²SCAN single point with band energies, 15 runs (24 atoms, 288 k-points, spin-polarised): from 83 s (bands at 70 k-points) to 15 min (bands at 704 k-points) on 16 vCPUs, summing to 78 min.", "BoltzTraP2, band interpolation and Boltzmann transport, 4 runs (24 atoms): from 12 s (16 bands, 70 irreducible k-points) to 29 s (18 bands, 1,469 irreducible k-points) on 4 vCPUs (AMD EPYC), summing to 67 s.", "BoltzTraP2, band interpolation and Boltzmann transport (24 atoms, 18 bands, 4,221 irreducible k-points): 46 s on 32 vCPUs (AMD EPYC).", "Together these used 21 vCPU-hours."]}}